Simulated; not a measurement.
{"film": "amorphous InGaZnO₄ of low density (5.53 g/cm³)", "defect": "an oxygen vacancy", "method": "Plane-wave PAW DFT in VASP 6.6.1, with the potentials In_d, Ga_d_GW, Zn, O and H, at 450 eV, in a periodic amorphous cell of about 72 metal atoms, made self-consistent at the one k-point (¼, ¼, ¼). Each run begins with a rough one in PBEsol, which in a charged cell gives a BRMIX warning, as it starts from neutral atoms. Every run is a single point at a structure that r²SCAN relaxed in our DFT code, in a cell that a learned potential had quenched. A defect's structure is a minimum from a search about one site. It needn't be the lowest there, nor its charge the stable one. The cell has one defect for about 100 O, and a uniform background cancels any charge. Its O are matched to the perfect film's by the least movement, which also names any vacant site, and a distance from the defect is from the nearest of that site and its H. r²SCAN and LAK are meta-GGAs, and HSE06 is a screened hybrid. A quadrupole coupling, as NMR sees it, is C_Q = eQV_zz/h, where V_zz is the largest principal value in size of the electric field gradient at the nucleus, with the atoms at rest and no spin. η is that tensor's asymmetry, from 0 to 1, and near 1 the sign of C_Q means little. Q is 2.85783 for ²H, −25.58 for ¹⁷O, 772 for ¹¹⁵In, 107 for ⁷¹Ga and 122 for ⁶⁷Zn, in mb (Pyykkö, Mol. Phys. 116, 1328, 2018), the last good to 8%. The cores are frozen, so their polarisation is left out. The atoms described are any H, any hydroxyl's O, the nearest metal to any H on metal and, where electrons are trapped, the nearby metal or pair of metals whose spheres gain most s electrons in r²SCAN. Beside an H, those must also match the metals that hold the electrons in our DFT code. If that leaves no O or no metal, the most changed one is added, which is that within 4 Å whose 1s level the defect moves most, up or down. In, Ga and Zn count as bonded to O within 2.65, 2.35 and 2.5 Å, and to H within 2.45, 2.2 and 2.25, and H to O within 1.3.", "film's_making": "The film is modelled by 8 cubic, periodic and stoichiometric cells of 168 atoms, with no surface and no hydrogen of their own. A learned potential cooled each from a melt, at 10 K/ps from 1,900 to 700 K, in a swollen box that it then released, which left it less dense, with wider voids. r²SCAN relaxed the cells to zero pressure, though a cube keeps a shear stress of about 1 GPa, and aged them: it put a vacancy (neutral, and +2) or a proton at each O, or a hydride beside each metal atom, relaxed, undid that and relaxed again, and kept any form that was over 0.04 eV lower with no O–O or metal–metal bond. A wider search can still find lower ones. A sputtered or ALD film isn't made so, and its structure may differ.", "known_errors": "Against PySCF's r²SCAN with all electrons in 11 small molecules, the gradients at In, Ga and Zn were on average 10 to 12% too small with the usual potentials, and 2 to 4% with semicore ones, which free the next s and p shells. With either they were about 4% too small at O, and 3% too large at H. In four cells of amorphous InGaZnO₄, semicore potentials raised In's by 10%, Ga's by 9% and Zn's by 4%. No value here is corrected for that. In five defects' cells with the usual potentials, a cutoff of 600 eV or four k-points moved an element's in r²SCAN by under 1% on average. No larger cell was tried, and no second code has repeated a film.", "lab_check": "Against seven measured couplings of Zn, Ga and O in crystalline oxides and hydroxides, r²SCAN's median miss was 20%, which misses our bar of 15%, LAK's 20% and HSE06's 18%. r²SCAN's were 20 to 26% too small at three Ga, 43% at the one Zn, and up to 17% too large at three O. With semicore potentials, which we tried afterwards, its median miss was 18%. We found none at In or H, or in a film.", "series": "Quadrupole couplings: oxygen vacancies in amorphous InGaZnO₄ of low density (5.53 g/cm³)", "cell": {"name": "cell 3, site 129", "atoms_with_no_defect": "In24 Ga24 Zn24 O96", "side_Å": 13.13, "film's_density_g/cm³": 5.53}, "charge": "+2", "metals_about_the_vacant_site_in_the_perfect_film": "Ga2Zn3", "atoms_within_4_Å_of_the_defect_or_described_below,_by_their_numbers_in_this_cell,_xyz_in_Å": "the vacant site: 0.00 0.00 0.00; Zn 58: 1.38 1.61 0.15; O 98: -2.16 -0.44 -0.14; Ga 43: -1.42 0.34 -1.70; Zn 57: -1.68 0.95 1.36; Zn 67: -1.32 -1.87 0.76; O 115: -0.19 2.20 1.08; O 85: -0.07 -0.61 -2.47; O 159: 2.04 0.89 -1.45; O 132: -0.94 -0.55 2.47; O 149: 1.73 -2.08 -0.28; Ga 46: 1.68 -1.05 -1.93; O 112: -1.63 2.14 -1.32; O 113: 2.21 1.46 1.93; In 21: 0.83 0.35 3.17; O 74: -0.47 -3.23 1.57; O 138: 2.20 -1.21 2.73; Zn 63: -1.22 3.53 0.11; O 89: -1.05 -3.26 -1.59; In 8: 1.60 -3.03 1.86", "about_this_form": ["The film doesn't go back once this defect is undone, so its changes include a lasting rearrangement."], "nuclei": [{"nucleus": "¹⁷O of atom 98", "is": "the most changed O within 4 Å", "neighbours_(and_how_many_O_each_metal_has)": "Zn at 1.88 Å (3 O), Ga at 1.89 Å (4 O), Zn at 2.07 Å (4 O), Zn at 2.09 Å (4 O)", "from_the_defect_Å": 2.21, "in_the_perfect_film": "Ga at 1.89 Å (5 O), Zn at 1.93 Å (4 O), Zn at 1.95 Å (4 O), Zn at 2.20 Å (5 O)", "moved_from_there_Å": 0.3, "in_the_perfect_film_in_r²SCAN": {"C_Q_MHz": -1.75, "η": 0.53}, "C_Q_MHz": {"r²SCAN": 1.84, "LAK": 1.73, "HSE06": 1.91}, "η": {"r²SCAN": 0.79, "LAK": 0.76, "HSE06": 0.83}}, {"nucleus": "⁶⁷Zn of atom 67", "is": "the most changed metal within 4 Å", "neighbours": "O at 1.80, 1.88 and 2.20 Å; nearest metal Zn at 2.90 Å", "from_the_defect_Å": 2.41, "in_the_perfect_film": "O at 1.84, 1.95, 2.06 and 2.15 Å; nearest metal Zn at 2.70 Å", "moved_from_there_Å": 0.34, "in_the_perfect_film_in_r²SCAN": {"C_Q_MHz": -35.8, "η": 0.53}, "C_Q_MHz": {"r²SCAN": -51.5, "LAK": -51.4, "HSE06": -54.6}, "η": {"r²SCAN": 0.67, "LAK": 0.69, "HSE06": 0.61}}], "other_atoms_within_4_Å": {"columns": "the atom (and its neighbours), its distance from the defect in Å, C_Q in MHz in the perfect film in r²SCAN, the same here in r²SCAN, LAK and HSE06, and η here in r²SCAN", "rows": ["Zn 58 (3 O, was 4 O) 2.13 23.2 48.3 49.0 49.0 0.51", "Ga 43 (4 O, was 5 O) 2.24 11.8 -17.3 -17.3 -18.1 0.69", "Zn 57 (4 O, was 5 O) 2.36 15.3 15.5 15.9 16.1 0.64", "O 115 (InZn3) 2.46 -1.81 2.62 2.55 2.62 0.49", "O 85 (InGa2) 2.55 4.27 4.98 4.69 5.17 0.84", "O 159 (GaZn3) 2.66 1.67 -2.68 -2.54 -2.72 0.52", "O 132 (In2Zn2) 2.70 4.52 4.29 4.09 4.47 0.10", "O 149 (In3Ga) 2.72 -3.52 -2.98 -2.84 -3.10 0.73", "Ga 46 (5 O, was 4 O) 2.77 -15.8 -16.9 -17.1 -17.5 0.85", "O 112 (Ga2Zn) 3.00 4.38 4.70 4.30 4.94 0.56", "O 113 (In3Zn) 3.28 1.41 1.57 1.49 1.62 0.53", "In 21 (5 O) 3.29 196 185 183 193 0.86", "O 74 (In2Zn) 3.63 4.97 4.89 4.55 5.13 0.42", "O 138 (In3Zn) 3.71 -3.12 3.28 3.07 3.48 0.92", "Zn 63 (4 O) 3.73 -14.8 17.1 17.5 -17.5 0.97", "O 89 (In3) 3.77 4.94 4.25 3.96 4.49 0.72", "In 8 (6 O) 3.90 -128 -161 -160 -170 0.50"]}, "run_times": ["r²SCAN ground state, with core levels and field gradients, in VASP, 2 runs (167 to 168 atoms): 487 to 896 s each on 16 vCPUs (AMD EPYC).", "LAK ground state, with core levels and field gradients, in VASP (167 atoms): 938 s on 16 vCPUs (Intel Xeon).", "HSE06 ground state, with core levels and field gradients, in VASP (167 atoms): 2,600 s on 16 vCPUs (Intel Xeon)."]}